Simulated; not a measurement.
{"formula": "NaPuO3", "space_group": "Pnma", "property": "magnetic ground state among collinear orders", "method": {"name": "r²SCAN+U (U = 1 eV on Pu)", "program": "dft", "known_error": "Our tests don't give its error for the magnetic order of a compound of Np or Pu, and it can choose the wrong order, or give one to a crystal that really has none."}, "notes": ["The moments are spins alone, and a site's is that within a sphere whose radius is about 0.4 of its atom's shortest bond.", "A label such as O1 counts that element's sites, in the structure's order.", "The values with spin–orbit coupling rest on a further run, with no atom moved and the spins started along c. All the others leave it out. A small change in an actinide's spin doesn't show that the coupling matters little.", "The moments on plutonium are the spins alone, without the orbital moment, which opposes the spin and is usually as large or larger. The real moments on plutonium, and their order, may be quite different, or they may vanish."], "caution": "Some of these results are doubtful; see the notes after them.", "values": {"magnetic_order": "ferromagnetic", "kind_of_order_is_decided_in_this_method": true, "net_moment_μB_per_formula_unit": 3.0, "magnetisation_T": 0.51, "site_moments_μB": {"Pu": 2.77, "O1": -0.09, "O2": -0.08}, "with_spin_orbit": {"sizes_of_spin_moments_μB": {"Pu": 2.59}, "net_spin_moment_μB_per_formula_unit": 2.84}, "without_it_on_the_same_k_points": {"sizes_of_spin_moments_μB": {"Pu": 2.77}, "net_spin_moment_μB_per_formula_unit": 3.0}, "list_of_orders": [{"order": "parallel spins", "energy_meV_per_magnetic_atom": 0}, {"order": "spins opposed in 1/6 of the Pu–Pu pairs at 4.09 Å, half at 5.72 Å and half at 5.85 Å", "energy_meV_per_magnetic_atom": 4.2}, {"order": "spins opposed in 1/3 of the Pu–Pu pairs at 4.09 Å, all at 5.72 Å and all at 5.85 Å", "energy_meV_per_magnetic_atom": 7.5}, {"order": "spins opposed in 1/6 of the Pu–Pu pairs at 4.09 Å, none at 5.72 Å and none at 5.85 Å", "energy_meV_per_magnetic_atom": 7.9}, {"order": "spins opposed in all of the Pu–Pu pairs at 4.09 Å, none at 5.72 Å and none at 5.85 Å", "energy_meV_per_magnetic_atom": 22}]}, "structure": {"cell": {"a": 5.85, "b": 8.197, "c": 5.723}, "sites": [["Na", "4c", 0.0383, 0.25, 0.4905], ["Pu", "4a", 0, 0, 0], ["O", "4c", 0.4579, 0.25, 0.601], ["O", "8d", 0.2066, 0.5554, 0.6931]], "relaxed_in": "r²SCAN+U (U = 1 eV on Pu)", "starting_structure": "a calculated one from the Open Quantum Materials Database"}, "ground_state": {"method": "r²SCAN+U", "program": "dft", "energy_above_hull_meV_per_atom": 70}, "notes_on_the_results": {"notes": ["By their coarse meshes of k-points, the list's energies can be several meV off.", "The pairs that O bridges at over 140° are Pu–O–Pu at 4.09 Å (146 to 147°).", "This is the lowest state found from 18 collinear starts. The list's distances and energies, per Pu, are from rougher runs with fewer k-points, on the structure relaxed from parallel spins. With the two compared states relaxed and with the full k-points, the best other state of short period (spins opposed in 1/3 of the pairs at 4.09 Å, all at 5.72 Å and all at 5.85 Å) lies 7.1 meV per Pu higher. An order that turns over less often, as with two layers up and two down, or unevenly, as with one spin in four, lies closer to parallel spins, at +4.3 meV per Pu with the full k-points, but isn't counted as the best other state. The gap depends on the magnetic order: on the k-points of the final runs in r²SCAN+U, an order with opposed spins at +7.1 meV per Pu has a gap about 0.5 eV wider than the given order's. The list leaves out further states, from +8.3 up.", "The electrons with a U may settle in several states, and this is the lowest that a search found in this cell."]}}